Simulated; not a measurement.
{"formula": "CaZn3F8", "space_group": "Cm", "property": "surface energy and band edges", "of": {"face": "(1 0 0)", "terminations": ["0.5 F (out of 2 F), with 2 F at 1.74 Å and Zn at 1.91 Å beneath it as cut", "1.5 F (out of 2 F), with Zn at 0.42 Å and F at 1.69 Å beneath it as cut"]}, "method": {"name": "r²SCAN on a slab", "program": "dft"}, "notes": ["The cut shares one plane's atoms unevenly between the two sides, and a face that ends in a whole plane can have very different values.", "The cut breaks 11.8 Zn–F (1.98 to 2.21 Å) and 2.0 Ca–F (2.37 Å) bonds per nm², for the two new faces together.", "The slab's two sides differ, so its energy and stress are their means, and any pair of numbers is in the order of the terminations.", "The slab is bare and stoichiometric. A learned potential (PET-OMat) chose its cut.", "The remaining notes are on the crystal's structure and ground state.", "The gap of a halide in r²SCAN is typically 25 to 35% too narrow, by our tests."], "caution": "Some of these results are doubtful; see the notes after them.", "values": {"mean_surface_energy_J_per_m2": null, "ionisation_energy_eV": null, "electron_affinity_eV": null}, "structure": {"cell": {"a": 12.441, "b": 3.9, "c": 6.498, "beta": 95.26}, "sites": [["Ca", "2a", 0, 0, 0], ["Zn", "2a", 0.1715, 0, 0.5673], ["Zn", "2a", 0.282, 0, 0.1366], ["Zn", "2a", 0.4728, 0, 0.5203], ["F", "2a", 0.1365, 0, 0.2487], ["F", "2a", 0.1794, 0, 0.8729], ["F", "2a", 0.3141, 0, 0.462], ["F", "2a", 0.4589, 0, 0.2098], ["F", "2a", 0.4603, 0, 0.8263], ["F", "2a", 0.6403, 0, 0.5563], ["F", "2a", 0.819, 0, 0.0864], ["F", "2a", 0.9989, 0, 0.5697]], "relaxed_in": "r²SCAN", "starting_structure": "a calculated one from the Alexandria database", "slab": {"atoms": 72, "thickness_A": 18.6, "surface_cell": {"a": 6.5, "b": 7.8, "gamma": 90.0}}}, "ground_state": {"method": "r²SCAN", "program": "dft", "energy_above_hull_meV_per_atom": 58, "magnetic_order": "none"}, "notes_on_the_results": {"notes": ["As cut, the slab has an electric field inside, from a polar cut or from charge that passes between its sides, and it wasn't relaxed. Another termination of this face needn't have one. Such a field tilts a slab's levels, and makes its energy depend on its thickness. So its figures are unreliable, and none is given as a value."], "on_the_method": {"known_error": "None applies, since it gives no value."}}, "run_times": {"this_property": ["The learned potential PET-OMat, first guess at the structure, which DFT may not use (12 atoms): 9 s on 4 vCPUs (Intel Xeon).", "The learned potential PET-OMat, screening and relaxations of candidate slabs, 5 runs (at most 128 atoms): from 84 s (1 face) to 7.2 min (13 faces) on 16 vCPUs (AMD EPYC), summing to 16 min.", "r²SCAN relaxation in a fixed cell, 2 runs (6 k-points, cell with vacuum): 62 s (108 atoms, 6 steps) and 84 s (72 atoms, 13 steps) on 16 vCPUs (Intel Xeon).", "r²SCAN single point, 20 runs: from 10 s (24 atoms, 48 k-points) to 6.4 min (72 atoms, 63 k-points, cell with vacuum) on 16 vCPUs (Intel Xeon), summing to 35 min.", "r²SCAN single point, 6 runs: from 16 s (12 atoms, 96 k-points) to 47 s (72 atoms, 2 k-points, cell with vacuum) on 4 vCPUs (Intel Xeon), summing to 2.6 min.", "r²SCAN single point with band energies (108 atoms, 8 k-points, bands at 17 k-points, cell with vacuum): 3.0 min on 16 vCPUs (Intel Xeon).", "r²SCAN single point with band energies, 2 runs (12 atoms, bands at 1 k-point): 9 s (36 k-points) and 11 s (48 k-points) on 4 vCPUs (Intel Xeon).", "HSE06 single point with band energies (12 atoms, 36 k-points, bands at 3 k-points): 18 s on 16 vCPUs (Intel Xeon).", "HSE06 single point (72 atoms, 2 k-points, cell with vacuum): 52 s on 16 vCPUs (Intel Xeon).", "Together these used 15 vCPU-hours.", "These runs were for 7 cuts of its faces together."]}}